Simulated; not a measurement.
{"fragment": "SiN(C(CH3)(NCH(CH3)2))(CH(CH3)2)", "formula": "SiC8H17N2", "face": "NiSi₂(111)", "about": "Part of a network of reactions for the thermal atomic layer deposition of NiSi2 on itself. The slab was cut from the crystal at rev-vdW-DF2's lattice (a = 5.437 Å), and is 10.9 Å thick, with its lowest 50% of atoms held and Si outermost. In rev-vdW-DF2 it had the lowest surface energy of 18 endings of 9 low-index faces that aren't polar, each in its smallest cell, at chemical potentials midway between those of the film's equilibria with its two neighbouring solids. In rev-vdW-DF2's tests of this slab with Cl, CO and an adatom, a finer k-mesh than the energies' moved an energy of adsorption by up to 0.02 eV (2.5%), a wider cell (where the site was the same) by 0.009 eV (1.1%), and more held layers by 0.01 eV (1.2%), where the percentages are of those energies' mean size.", "method": "Plane-wave PAW DFT. rev-vdW-DF2 made the structures and vibrations, from starts that learned potentials proposed, and r²SCAN+rVV10, optB88-vdW and RPBE are single points on those structures. optB88-vdW is close kin to rev-vdW-DF2, so their agreement shows little, and RPBE has no dispersion, so it binds large fragments too weakly. A star marks what is adsorbed. Each fragment is alone in its cell on a clean face, where a film that grows is crowded and rough. Energies are electronic, with no zero-point energy unless they say so. The slab is Ni48Si96, with its lowest 72 atoms held, in a cell of 1.54 nm² by 30 Å, with a dipole correction. Its k-mesh is 2×2 shifted for structures and 2×2 shifted for energies, which are extrapolated from a Gaussian smearing of 0.2 eV. Each energy had a search for lower electronic states. rev-vdW-DF2's also tested for a magnet, and the other methods have spin only where it found one. Free molecules and solids were relaxed in rev-vdW-DF2 too, in cells and meshes of their own, and each method has one cutoff for them and the slab. Atoms count as bonded within 1.22 times the sum of their covalent radii plus 0.1 Å, and hollows of different stacking aren't told apart. Wavenumbers are with the slab held still, so by the reduced mass the stretch of a bond to one of its atoms is too low, by up to about half where that atom is much the lighter.", "search": "The learned potential PET-MAD relaxed 112 starts, which were made by docking it at random sites. It then tried 96 changes to the lowest. Another learned potential relaxed 144 more starts. DFT relaxed 4 of the proposed structures.", "known_errors": ["Against 9 binding energies of H, O and small molecules on Ru, Rh and Ir, derived from measurements, the mean absolute error was 0.33 eV (29% of the mean size) in rev-vdW-DF2, 0.49 (43%) in r²SCAN+rVV10, 0.33 (29%) in optB88-vdW and 0.29 (25%) in RPBE. In rev-vdW-DF2, all of them were too strong. RPBE's error is mostly that of NH₃ and two alkanes, which it binds too weakly or not at all. In rev-vdW-DF2, 7 differences between them of over 0.2 eV (0.61 on average) were 25% off, and 100% had the right sign. So rev-vdW-DF2 missed our pass mark (0.2 eV and 25%, with differences under 50% off and 85% right in sign). Trends between faces are barely tested. No measured case had a halogen, a precursor or a large ligand, or was on Mo or a compound.", "A random 75 early fragments were searched again, about three times as hard and from another seed. In rev-vdW-DF2 that found a state over 0.1 eV lower (3% of a mean formation energy) in 6 of them, by at most 0.8 eV. The larger ones among them had had about 50 to 65 starts on PET-MAD, where later ones have 112."], "first_starts_that_became_something_else_on_PET-MAD": {"iPr-amd* + Si*": 13, "cyclo[C(CH3)N(CH(CH3)2)SiN(CH(CH3)2)]*": 11, "[CH3][CH]([CH3])[N]1[Si]2[N]([CH]([CH3])[CH3])[C]12[CH3]*": 8, "cyclo[C(CH3)(NCH(CH3)2)N(CH(CH3)2)Si]*": 4, "others": 3}, "formation_energy_eV": {"reaction": "8 CH4(g) + 2 NH3(g) + SiH4(g) → SiN(C(CH3)(NCH(CH3)2))(CH(CH3)2)* + 12.5 H2(g)", "rev-vdW-DF2": 5.53, "r²SCAN+rVV10": 6.33, "optB88-vdW": 5.43, "RPBE": 8.76, "range": "3.33 eV, 51% of their mean size (0.90 eV without RPBE)", "signs": "agree"}, "in_rev-vdW-DF2": {"bonded": "N to 1 Si; Si to 1 Ni and 2 Si", "bonds_to_the_slab_Å": {"N6–Si(s)": [1.92], "Si18–Ni(s)": [2.26], "Si18–Si(s)": [2.33, 2.34]}, "own_bonds_Å": {"C1–C5": 1.51, "C5–N6": 1.34, "N6–C7": 1.5, "C7–C9": 1.53, "C7–C13": 1.53, "C5–N17": 1.35, "N17–Si18": 1.79, "N17–C19": 1.5, "C19–C21": 1.53, "C19–C25": 1.53}, "bader_charge_e": -0.23, "bader_charges_e": {"C1": 0.03, "C5": 1.01, "N6": -1.34, "C7": 0.3, "C9": 0.01, "C13": 0.01, "N17": -1.41, "Si18": 0.66, "C19": 0.32, "C21": 0.02, "C25": 0.0}, "work_function_eV": {"clean": 4.74, "with_it": 3.32}, "d_band_centre_of_the_bonded_atoms_when_clean_eV": -2.66, "largest_move_of_a_slab_atom_Å": 0.27, "poses_and_their_eV_above_it_on_the_structures_mesh": [["N to 1 Si; Si to 1 Ni and 2 Si", 0.0], ["N to 1 Si; Si to 1 Ni and 3 Si", 0.22]], "structure_Å": "C1 0.00 0.00 4.60; H2 -0.48 -0.96 4.73; H3 -0.64 0.76 5.08; H4 0.96 -0.03 5.14; C5 0.24 0.34 3.15; N6 -0.14 -0.49 2.17; C7 -0.80 -1.80 2.49; H8 -1.01 -2.21 1.48; C9 -2.19 -1.68 3.14; H10 -2.17 -1.56 4.23; H11 -2.75 -2.60 2.93; H12 -2.75 -0.84 2.71; C13 0.13 -2.82 3.15; H14 0.32 -2.63 4.21; H15 1.09 -2.85 2.62; H16 -0.33 -3.82 3.06; N17 0.87 1.51 2.90; Si18 1.38 2.16 1.31; C19 1.07 2.51 4.02; H20 1.16 1.94 4.95; C21 -0.14 3.44 4.10; H22 -0.04 4.12 4.96; H23 -0.22 4.05 3.19; H24 -1.08 2.88 4.21; C25 2.38 3.29 3.86; H26 3.24 2.62 3.74; H27 2.36 3.98 3.00; H28 2.52 3.89 4.77; Si(s) -0.01 -0.28 0.27; Ni(s) 1.01 1.51 -0.82; Si(s) 0.02 3.60 0.07; Si(s) 3.32 1.68 0.10"}, "run_times": ["a search for a fragment's poses with the learned potential PET-MAD (172 atoms): 1,980 s on 16 vCPUs (Intel Xeon).", "relaxations with a learned potential, and not DFT (172 atoms): 40 s on one shared H100.", "rev-vdW-DF2 relaxation of a slab, 5 runs (144 to 172 atoms): 56 to 1,871 s each on 16 vCPUs (AMD EPYC, Intel Xeon).", "rev-vdW-DF2 single point on a slab, with a search for lower electronic states, 3 runs (144 to 172 atoms): 43 to 505 s each on 16 vCPUs (AMD EPYC).", "r²SCAN+rVV10 single point on a slab, with a search for lower electronic states, 2 runs (144 to 172 atoms): 229 to 436 s each on 16 vCPUs (AMD EPYC).", "optB88-vdW single point on a slab, with a search for lower electronic states, 2 runs (144 to 172 atoms): 49 to 388 s each on 16 vCPUs (AMD EPYC, Intel Xeon).", "RPBE single point on a slab, with a search for lower electronic states, 2 runs (144 to 172 atoms): 35 to 55 s each on 16 vCPUs (AMD EPYC).", "rev-vdW-DF2 force constants of an adsorbate by finite differences in the DFT code, 5 runs (172 atoms): 895 to 5,199 s each on 16 vCPUs (AMD EPYC, Intel Xeon)."]}